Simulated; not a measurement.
{"formula": "KErSnI6", "space_group": "P312", "property": "electric field gradients and quadrupole couplings", "method": {"name": "r²SCAN+rVV10", "program": "our DFT code", "known_error": "In our tests on 74 crystals, 83 quadrupole couplings of various elements lay typically 10% from the measured ones, and within 25% four times in five, though small ones can be far off."}, "notes": ["The gradients are for atoms at rest. Vzz is the tensor's principal value of largest size. A coupling is the size of eQVzz/h, for the isotope's tabulated quadrupole moment Q (Stone, IAEA, INDC(NDS)-0833, 2021).", "Spin–orbit coupling is left out, which can move the gradients at and beside Sn and I. In our tests it moved some heavy elements' by next to nothing, and Bi's in Bi₂Se₃ by over half.", "Any hyperfine field from the 4f moments of Er is left out.", "The remaining notes are on the crystal's structure and ground state.", "Er is calculated as trivalent, with its 4f electrons held in the core, so their moment and levels are left out. Its PAW file is pslibrary's, regenerated with an added f projector that was set by agreement with VASP.", "The gap in r²SCAN+rVV10 is usually too narrow, but the 4f levels that are left out, above all Pr's and Tb's, can really lie inside a wide gap, and make the real one narrower still.", "With spin–orbit coupling a gap in r²SCAN+rVV10 is usually too narrow, so it needn't be nearer the real one than the gap without.", "The ground state's values with spin–orbit coupling are our DFT code's without it, plus the changes that VASP finds in r²SCAN, since our DFT code can't add it with our PAW files that hold 4f electrons in the core."], "caution": "The crystal's structure or ground state is in some doubt; see the notes after the results.", "structure": {"cell": {"a": 7.91, "c": 7.309}, "sites": [["K", "1a", 0, 0, 0], ["Er", "1d", "1/3", "2/3", 0.5], ["Sn", "1f", "2/3", "1/3", 0.5], ["I", "6l", 0.0155, 0.3712, 0.2598]], "relaxed_in": "r²SCAN+rVV10", "starting_structure": "a calculated one from the Alexandria database"}, "values": {"sites": {"K": {"Vzz_1e21_V_per_m2": -0.062, "asymmetry": 0.0, "isotope": "39K", "quadrupole_coupling_size_MHz": 0.091, "highest_NQR_line_MHz": 0.045}, "Er": {"Vzz_1e21_V_per_m2": null}, "Sn": {"Vzz_1e21_V_per_m2": -0.102, "asymmetry": 0.0}, "I": {"Vzz_1e21_V_per_m2": -19.9, "asymmetry": 0.44, "Vzz_axis": "at 87° to its shortest bond (to Er)", "isotope": "127I", "quadrupole_coupling_size_MHz": 331, "highest_NQR_line_MHz": 95.9}}}, "ground_state": {"method": "r²SCAN+rVV10", "program": "our DFT code", "energy_above_hull_meV_per_atom": 19, "magnetic_order_without_4f_moments": "none"}, "notes_on_the_results": {"notes": ["In 10²¹ V/m², Vzz comes out as −0.69 (asymmetry 0.00) at Er. That isn't given as a value, since the 4f electrons are frozen as a round shell, which leaves out their own gradient.", "By Löwdin's projections, I's p orbital along the axis of Vzz holds 1.90 electrons, and the two across it 1.74 each on average. These counts move charge from anions to cations, so they compare only between sites with like neighbours, and to about 0.03 electron. In our tests an imbalance of under 0.2 electron followed the gradient poorly.", "The remaining notes are on the crystal's structure and ground state.", "The ground state's band edges weren't searched for again with spin–orbit coupling, so its gap with that may be too wide."]}, "run_times": {"this_property": ["Our DFT code, r²SCAN+rVV10 single point with electric field gradients (9 atoms, 5×5×5 k-mesh): 41 s on 4 vCPUs (Intel Xeon).", "Our DFT code, r²SCAN+rVV10 single point (9 atoms, 5×5×5 k-mesh): 56 s on 4 vCPUs (Intel Xeon).", "Together these used 6.5 vCPU-minutes."]}}